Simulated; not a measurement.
{"material": "amorphous SiO₂/largely crystalline HfO₂ with an oxide layer of 75% Gd and 25% Ca", "family": "dipole layers between amorphous silica and largely crystalline hafnia", "design": {"dopant": "Gd", "codopant": "Ca", "share": 25}, "added_cations_1e14_per_cm2": {"Ca": 1.81, "Gd": 5.44}, "method": "Learned potentials made this structure. NEP89 quenched the two films, and PET-MAD relaxed them, and then, with every mass set to 25 u, melted the middle of the stack at 5000 K, held it at 3200 K for 4.5 ps, cooled it to 1400 K in 9 ps and then to 100 K, and relaxed it. r²SCAN in VASP at 420 eV (PAW, Γ point, dipole correction) then relaxed it for up to 12 steps, towards 0.12 eV/Å. Atoms tagged 0 stayed where the potentials put them, and those tagged 2 moved as one body. A threshold shift is the vacuum step of a blank, which is the same stack with a layer of HfO₂, less this stack's. The learned potential is poor for open 4f shells, so it melted Y in place of Gd, and only the DFT relaxation tells the two apart. There Gd is trivalent, with its 4f electrons held in the core, so their levels are left out of the gap. Our DFT code has no PAW file of Eu, Gd or Yb with 4f in the core, so VASP calculated these cells. The undoped ones are our DFT code's.", "check_against_measurements": "This method missed its check: for six elements, differences between mean shifts were 0.32 V off, where 0.25 was allowed and predicting no change gives 0.44. That supports a large change's direction, and not its size. The other quantities are unchecked. No measured shift was compared for Ca. Measured with Gd alone, in other stacks: about −0.35 V from a cap of unknown dose, though +0.11 V without the gate's silicon overlayer (Caraveo-Frescas et al., Applied Physics Letters, 2012).", "limits": "There is no silicon channel, gate metal or fixed charge, and the layer was put at the interface by hand. The potentials have no explicit long-range electrostatics. PET-MAD's energies favour large dipoles more than r²SCAN's do, so it probably exaggerates differences between layers. The slab's free faces can set its gap. The melt's height is fixed by an assumed volume for each oxide, which the added thickness mostly repeats.", "note": "This is one small glass. Its step scatters from glass to glass by 0.6 to 1.2 V, depending on the layer, so only the mean of many is a prediction. A state's shares are of its weight inside VASP's PAW spheres, and another division would give other shares.", "zero_of_the_shifts": "The blank only adds HfO₂ to HfO₂, which should shift nothing, yet its vacuum step lies 0.26 ± 0.05 V from that of the stack with no layer, for an unknown cause. So the zero of these shifts is unsure by about that much, and those from the blank were mostly more negative than the measured ones.", "threshold_shift_of_all_cells_V": {"mean": -0.67, "standard_error": 0.079, "cells": 127, "mean_from_the_stack_with_no_layer": -0.409}, "r2SCAN": {"vacuum_step_hafnia_less_silica_eV": -0.404, "slab_gap_eV": 4.129, "highest_filled_state_shares": {"O": 0.93, "Si": 0.0, "Hf": 0.06, "Gd": 0.01, "Ca": 0.0}, "lowest_empty_state_shares": {"O": 0.18, "Si": 0.0, "Hf": 0.81, "Gd": 0.01, "Ca": 0.0}, "threshold_shift_V": -1.214, "largest_force_left_eV_per_angstrom": 0.426, "dopants": {"Ca": {"effective_coordination_number": 4.64, "oxygen_bond_angstrom": 2.327, "share_of_its_oxygens_on_Si": 0.5, "share_of_its_oxygens_on_Hf": 0.5}, "Gd": {"effective_coordination_number": 5.38, "oxygen_bond_angstrom": 2.29, "share_of_its_oxygens_on_Si": 0.43, "share_of_its_oxygens_on_Hf": 0.68}}, "Si_O_Si_bridges": 41, "oxygens_on_one_Si": 14, "O_O_bonds": 0}, "structure_from_the_learned_potentials": {"cell_angstrom": [10.5, 10.5, 29.0], "elements": "O O O O Si O Si O O O O O Si O O Si Si Si O Si Si O O O Si O Si O O Si O O O Si O O O O O Si Si O O Si O O O O O Si Si O O O O O O Si Si O Si O O O Si Si O O Si O O Si O O Hf Hf O O O O O O O O O Hf Hf O Hf O Hf Hf Hf Hf O O Hf O Hf O O O O O O O O Hf Hf O Hf Hf Hf O O O Hf O O O O O O Hf O Hf O O O O O O Hf Hf O O O Hf O O O O Hf Hf Gd O O Gd Ca O O O O O Gd O O Gd Gd O Gd O Ca", "tags": "1011000011011110101110010000111011011111000100010111010000001110010100101121121211222112121112222122121112122222112222212112111112122121111222121111111111111111111", "positions_angstrom": [[4.262, 8.666, 9.426], [8.443, 6.073, 7.757], [6.4, 5.876, 12.496], [4.91, 9.587, 11.772], [9.724, 2.888, 8.239], [2.887, 0.908, 7.943], [4.263, 3.494, 6.911], [10.034, 6.24, 5.747], [10.258, 0.452, 11.599], [3.674, 9.102, 14.102], [4.219, 4.968, 6.244], [10.231, 6.493, 10.046], [3.373, 1.831, 9.216], [5.13, 6.261, 10.246], [0.824, 6.18, 12.402], [7.697, 0.242, 5.768], [1.597, 3.27, 11.359], [8.454, 5.959, 6.124], [8.043, 1.681, 11.841], [0.364, 1.365, 16.123], [6.273, 5.301, 10.962], [3.634, 6.554, 8.106], [2.22, 6.694, 5.941], [10.473, 2.999, 11.438], [1.938, 1.7, 6.857], [7.77, 4.581, 5.534], [6.352, 8.117, 6.028], [4.83, 7.526, 5.884], [7.742, 5.467, 10.164], [5.036, 9.829, 10.197], [4.635, 4.356, 13.986], [3.028, 2.708, 6.155], [8.896, 8.841, 8.955], [9.077, 5.657, 9.239], [8.655, 2.882, 7.051], [9.13, 1.929, 9.467], [2.466, 7.02, 10.421], [5.652, 6.632, 14.92], [2.299, 2.131, 10.359], [9.475, 1.795, 11.134], [7.491, 9.409, 8.411], [9.236, 10.458, 5.325], [0.541, 7.594, 7.842], [0.781, 9.664, 11.625], [6.641, 9.567, 5.296], [3.904, 3.24, 8.503], [10.012, 4.357, 8.873], [6.617, 9.924, 9.706], [6.643, 8.289, 7.611], [3.869, 7.073, 9.614], [5.924, 5.316, 13.953], [2.304, 10.015, 12.006], [7.672, 0.173, 7.402], [0.792, 9.18, 10.057], [0.144, 10.117, 7.609], [0.609, 8.67, 5.441], [5.844, 3.1, 6.74], [0.024, 8.908, 8.69], [0.727, 7.261, 6.242], [7.322, 1.73, 5.216], [1.159, 6.096, 10.857], [2.17, 3.305, 12.822], [1.719, 4.621, 10.474], [1.306, 0.767, 5.684], [0.179, 10.134, 5.979], [3.717, 10.106, 12.829], [0.671, 2.4, 7.657], [0.103, 0.304, 14.965], [3.73, 6.478, 6.508], [7.495, 7.1, 5.482], [4.606, 0.907, 9.826], [7.357, 3.101, 6.122], [2.728, 0.189, 17.664], [7.69, 5.404, 19.806], [7.458, 7.214, 23.356], [3.874, 7.598, 15.345], [2.327, 6.543, 14.841], [8.606, 1.964, 23.784], [0.228, 7.152, 18.044], [8.932, 3.715, 21.971], [10.257, 2.072, 20.058], [4.936, 1.949, 15.92], [3.356, 5.46, 23.781], [0.958, 3.711, 21.778], [0.919, 8.963, 23.736], [1.005, 3.824, 19.651], [3.493, 2.142, 17.429], [8.608, 8.962, 23.784], [6.562, 3.766, 19.441], [6.207, 3.716, 21.771], [6.371, 7.002, 19.637], [6.232, 0.514, 16.482], [1.213, 7.408, 19.708], [7.459, 3.714, 23.357], [3.362, 8.967, 23.78], [6.166, 8.965, 23.725], [4.798, 8.966, 22.251], [7.848, 0.522, 17.623], [10.05, 8.964, 22.262], [3.361, 1.964, 23.78], [10.371, 5.608, 20.21], [3.678, 3.714, 21.963], [7.072, 0.707, 14.65], [8.514, 5.919, 16.614], [5.316, 8.784, 19.874], [3.682, 7.214, 21.971], [8.702, 8.275, 14.829], [4.798, 1.966, 22.25], [7.461, 0.213, 23.357], [0.917, 1.965, 23.739], [10.049, 1.965, 22.263], [2.211, 3.712, 23.361], [4.033, 9.309, 18.257], [4.792, 3.44, 18.571], [8.931, 7.217, 21.966], [6.161, 5.465, 23.728], [2.211, 7.214, 23.361], [6.208, 7.212, 21.769], [0.96, 7.217, 21.777], [10.13, 4.032, 18.173], [3.681, 0.217, 21.964], [5.028, 5.467, 20.138], [2.308, 5.501, 19.384], [2.216, 0.214, 23.362], [5.699, 6.358, 17.844], [9.218, 5.999, 18.505], [5.469, 9.11, 16.515], [0.083, 0.862, 17.671], [2.31, 2.413, 19.138], [0.914, 5.468, 23.729], [7.156, 4.319, 14.49], [8.604, 5.467, 23.78], [4.795, 5.464, 22.253], [8.749, 4.178, 15.737], [6.165, 1.967, 23.724], [7.905, 7.746, 18.555], [7.543, 2.109, 19.812], [8.983, 2.127, 18.281], [10.414, 8.948, 20.176], [8.934, 0.214, 21.971], [0.96, 0.213, 21.781], [6.209, 0.213, 21.771], [3.95, 5.355, 18.221], [10.045, 5.467, 22.256], [0.166, 7.035, 14.194], [3.432, 7.521, 17.308], [5.134, 0.616, 18.297], [2.174, 4.211, 14.74], [7.027, 10.411, 19.663], [3.196, 4.228, 16.782], [10.391, 4.861, 14.877], [2.568, 8.886, 19.609], [7.61, 3.539, 17.626], [9.509, 2.361, 16.095], [5.664, 2.338, 13.81], [1.754, 2.222, 16.036], [5.908, 3.747, 11.017], [7.256, 7.643, 16.338], [8.962, 10.181, 13.821], [0.029, 8.788, 12.738], [1.217, 0.263, 19.448], [4.15, 1.09, 13.168], [6.724, 2.043, 10.025]]}, "structure_after_r2SCAN": {"cell_angstrom": [10.5, 10.5, 29.0], "elements": "O O O O Si O Si O O O O O Si O O Si Si Si O Si Si O O O Si O Si O O Si O O O Si O O O O O Si Si O O Si O O O O O Si Si O O O O O O Si Si O Si O O O Si Si O O Si O O Si O O Hf Hf O O O O O O O O O Hf Hf O Hf O Hf Hf Hf Hf O O Hf O Hf O O O O O O O O Hf Hf O Hf Hf Hf O O O Hf O O O O O O Hf O Hf O O O O O O Hf Hf O O O Hf O O O O Hf Hf Gd O O Gd Ca O O O O O Gd O O Gd Gd O Gd O Ca", "tags": "1011000011011110101110010000111011011111000100010111010000001110010100101121121211222112121112222122121112122222112222212112111112122121111222121111111111111111111", "positions_angstrom": [[4.325, 8.698, 9.342], [8.443, 6.073, 7.757], [6.541, 6.161, 12.36], [4.945, 9.596, 11.718], [9.724, 2.888, 8.239], [2.887, 0.908, 7.943], [4.263, 3.494, 6.911], [10.034, 6.24, 5.747], [10.347, 0.581, 11.496], [3.743, 9.567, 14.072], [4.219, 4.968, 6.244], [10.272, 6.542, 10.029], [3.372, 1.836, 9.205], [5.169, 6.278, 10.176], [0.944, 6.339, 12.398], [7.697, 0.242, 5.768], [1.66, 3.383, 11.29], [8.454, 5.959, 6.124], [8.126, 1.846, 11.833], [0.718, 1.755, 15.874], [6.35, 5.422, 10.936], [3.634, 6.554, 8.106], [2.22, 6.694, 5.941], [10.529, 3.131, 11.407], [1.938, 1.7, 6.857], [7.77, 4.581, 5.534], [6.352, 8.117, 6.028], [4.83, 7.526, 5.884], [7.788, 5.495, 10.12], [5.064, 9.856, 10.152], [4.834, 4.683, 13.831], [3.028, 2.708, 6.155], [8.898, 8.838, 8.957], [9.13, 5.686, 9.225], [8.655, 2.882, 7.051], [9.13, 1.96, 9.457], [2.525, 7.128, 10.404], [5.809, 7.024, 14.735], [2.272, 2.2, 10.29], [9.542, 1.924, 11.092], [7.491, 9.409, 8.411], [9.236, 10.458, 5.325], [0.541, 7.594, 7.842], [0.943, 9.843, 11.526], [6.641, 9.567, 5.296], [3.904, 3.24, 8.503], [10.012, 4.357, 8.873], [6.645, 9.973, 9.688], [6.643, 8.289, 7.611], [3.911, 7.118, 9.583], [6.101, 5.665, 13.852], [2.454, 10.304, 11.834], [7.672, 0.173, 7.402], [0.855, 9.258, 10.001], [0.144, 10.117, 7.609], [0.609, 8.67, 5.441], [5.844, 3.1, 6.74], [0.024, 8.908, 8.69], [0.727, 7.261, 6.242], [7.322, 1.73, 5.216], [1.221, 6.208, 10.853], [2.332, 3.412, 12.703], [1.757, 4.738, 10.41], [1.306, 0.767, 5.684], [0.179, 10.134, 5.979], [3.851, 10.396, 12.701], [0.671, 2.4, 7.657], [0.506, 0.639, 14.758], [3.73, 6.478, 6.508], [7.495, 7.1, 5.482], [4.625, 0.93, 9.783], [7.357, 3.101, 6.122], [3.125, 0.622, 17.422], [8.083, 5.831, 19.498], [7.882, 7.655, 23.055], [4.085, 8.022, 15.215], [2.593, 6.939, 14.707], [9.03, 2.405, 23.483], [0.65, 7.562, 17.728], [9.356, 4.156, 21.67], [10.64, 2.534, 19.778], [5.238, 2.333, 15.683], [3.78, 5.901, 23.48], [1.383, 4.152, 21.477], [1.344, 9.404, 23.435], [1.364, 4.269, 19.364], [3.846, 2.593, 17.186], [9.032, 9.403, 23.483], [6.949, 4.199, 19.175], [6.631, 4.157, 21.47], [6.77, 7.416, 19.374], [6.532, 0.931, 16.285], [1.617, 7.832, 19.412], [7.883, 4.155, 23.056], [3.786, 9.408, 23.479], [6.59, 9.406, 23.424], [5.222, 9.407, 21.95], [8.197, 0.972, 17.349], [10.474, 9.406, 21.961], [3.785, 2.406, 23.479], [10.756, 6.062, 19.906], [4.102, 4.155, 21.662], [7.346, 1.071, 14.475], [8.934, 6.358, 16.314], [5.724, 9.203, 19.609], [4.106, 7.656, 21.67], [8.944, 8.68, 14.672], [5.222, 2.407, 21.949], [7.886, 0.654, 23.056], [1.341, 2.407, 23.438], [10.473, 2.406, 21.962], [2.635, 4.154, 23.06], [4.411, 9.751, 18.056], [5.183, 3.86, 18.319], [9.355, 7.658, 21.665], [6.585, 5.906, 23.427], [2.635, 7.655, 23.06], [6.632, 7.654, 21.468], [1.384, 7.658, 21.476], [10.48, 4.463, 17.885], [4.105, 0.658, 21.663], [5.428, 5.895, 19.866], [2.687, 5.921, 19.15], [2.64, 0.655, 23.061], [6.073, 6.755, 17.596], [9.616, 6.454, 18.209], [5.73, 9.544, 16.303], [0.425, 1.279, 17.424], [2.676, 2.88, 18.869], [1.338, 5.91, 23.428], [7.379, 4.743, 14.386], [9.028, 5.908, 23.479], [5.219, 5.905, 21.952], [9.028, 4.537, 15.553], [6.589, 2.408, 23.423], [8.283, 8.169, 18.291], [7.939, 2.553, 19.53], [9.358, 2.546, 18.024], [10.801, 9.35, 19.881], [9.358, 0.655, 21.67], [1.384, 0.654, 21.48], [6.633, 0.654, 21.47], [4.315, 5.769, 17.996], [10.469, 5.908, 21.955], [0.363, 7.343, 14.254], [3.764, 7.905, 17.174], [5.51, 1.043, 18.109], [2.469, 4.594, 14.514], [7.467, 10.814, 19.399], [3.536, 4.646, 16.581], [10.697, 5.135, 14.724], [2.965, 9.309, 19.385], [7.979, 3.966, 17.356], [9.841, 2.723, 15.816], [5.966, 2.663, 13.514], [2.1, 2.624, 15.819], [6.042, 3.855, 11.132], [7.491, 8.022, 16.132], [9.235, 10.566, 13.709], [0.296, 8.98, 12.686], [1.613, 0.695, 19.183], [4.469, 1.355, 12.805], [6.729, 2.085, 10.057]]}, "run_times": ["melt and quench of 2 cells with the learned potential PET-MAD, 64 runs (163 atoms): 2,271 to 5,568 s each on 4 vCPUs (AMD EPYC, Intel Xeon).", "r²SCAN relaxation in VASP, 127 runs (163 atoms): 936 to 10,244 s each on 16 vCPUs (AMD EPYC, Intel Xeon).", "HSE06 single point in VASP, 4 runs (163 atoms): 1,462 to 2,427 s each on 16 vCPUs (AMD EPYC, Intel Xeon)."]}